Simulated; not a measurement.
{"formula": "Rb4YbI6", "space_group": "R-3c", "property": "large polarons", "method": {"name": "r²SCAN+rVV10, by Fröhlich's model and Feynman's solution of it, from the band masses, the Born charges and the vibrations at Γ, with the response to a field in r²SCAN", "program": "dft", "known_error": "In our tests on six simple semiconductors and halides, the electrons' coupling lay within 20% of the value that follows from measurements in five (listed by Devreese, arXiv:cond-mat/0004497) and was half of it in CuCl (whose measured phonon we took from memory), and holes, edges of d or f bands and compounds of Pb, Bi or Po weren't tested."}, "notes": ["Spin–orbit coupling is left out. Where an edge is made of the levels of I, other than s levels, it can change that carrier's mass severalfold, and the other values change with the mass.", "Masses are in electron masses, at the polar phonons' energy from each band edge, and α is the Fröhlich coupling. The model leaves out short-range forces, which can trap a carrier whatever its α.", "Here k is in the reciprocal vectors of the cell that is given.", "The remaining notes are on the crystal's structure and ground state.", "r²SCAN binds trivalent Yb too weakly, by about 0.6 eV for each Yb atom beyond its usual error, and divalent YbCl₂ by 0.4, in our tests against measurement.", "r²SCAN puts ytterbium's filled 4f states too high, so the real gap may be much wider than r²SCAN's.", "The ground state's band edges weren't searched for again with spin–orbit coupling, so its gap with that may be too wide. The ground state's two gaps alone don't show whether spin–orbit coupling has inverted the bands.", "With spin–orbit coupling a gap in r²SCAN+rVV10 is usually too narrow, unless the bands are inverted, so it needn't be nearer the real one than the gap without."], "caution": "Some of these results are doubtful; see the notes after them.", "structure": {"cell": {"a": 13.993, "c": 17.349}, "sites": [["Rb", "6a", 0, 0, 0.25], ["Rb", "18e", 0.3817, 0, 0.25], ["Yb", "6b", 0, 0, 0], ["I", "36f", 0.0335, 0.1963, 0.396]], "relaxed_in": "r²SCAN+rVV10", "starting_structure": "a calculated one from the Materials Project"}, "values": {"electron_frohlich_coupling": 2.69, "electron_polaron_binding_meV": 35, "electron_polaron_mass_m_e": 0.55, "hole_frohlich_coupling": null, "hole_polaron_binding_meV": null, "hole_polaron_mass_m_e": null, "mean_longitudinal_polar_phonon_meV": 13}, "ground_state": {"method": "r²SCAN+rVV10", "program": "dft", "energy_above_hull_meV_per_atom": 0, "magnetic_order": "none"}, "notes_on_the_results": {"notes": ["ε∞ is 3.13 and ε₀ is 5.73, and 1/ε∞ − 1/ε₀, as a mean over directions, is 0.145. The longitudinal polar modes that screen most lie between 9 and 15 meV.", "Electrons, at Γ: the conductivity mass is 0.32, and α uses ⟨√m⟩² = 0.32. Summed over the polar modes, α is 2.69, and with a mean phonon of 13 meV the length √(ħ/2mω) is 30.8 Å. The polaron is bound by 35.4 meV, and its mass is 0.55.", "Holes, at the zone-boundary point k = (0, 0.5, 1): their bands are flat in some direction, so they have no mass, and the model doesn't apply.", "A semilocal functional puts the filled 4f levels of Yb too high, which tends to make the screening too strong. A hole in those levels may really stay on one atom, which the model leaves out.", "The lowest vibration at Γ, at 18 cm⁻¹, is too near zero to tell whether the crystal would distort.", "With so narrow a calculated gap, ε∞ and a light band's mass can be far off, and the polarons' values with them.", "Spin–orbit coupling more than halves the gap in r²SCAN+rVV10, so these values, which leave it out, may be far off."]}, "run_times": {"this_property": ["r²SCAN+rVV10 finite-difference Γ-point phonons with their ground state (22 atoms, 32 k-points): 54 min on 16 vCPUs (Intel Xeon).", "r²SCAN DFPT permittivity and Born charges with their ground state (22 atoms, 32 k-points, 32-point k-mesh for the field's response in a reduced basis): 15 min on 16 vCPUs (Intel Xeon).", "r²SCAN+rVV10 single point with band energies, 4 runs (22 atoms, 32 k-points): from 18 s (bands at 3 k-points) to 2.6 min (bands at 105 k-points) on 16 vCPUs (Intel Xeon), summing to 4.9 min.", "Together these used 20 vCPU-hours."]}}